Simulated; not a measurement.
{"fragment": "O2", "formula": "O2", "face": "MnP-type RhSi(011)", "about": "Part of a network of reactions for the thermal atomic layer deposition of RhSi on itself. The slab was cut from the crystal at rev-vdW-DF2's lattice (a = 5.570, b = 3.107, c = 6.393 Å), and is 7.0 Å thick, with its lowest 50% of atoms held and Si outermost. In rev-vdW-DF2 it had the lowest surface energy of 38 endings of 9 low-index faces that aren't polar, each in its smallest cell, at chemical potentials midway between those of the film's equilibria with its two neighbouring solids. In rev-vdW-DF2's tests of this slab with Cl, CO and an adatom, a finer k-mesh than the energies' moved an energy of adsorption by up to 0.02 eV (1.2%), and more held layers by 0.05 eV (3.8%), where the percentages are of those energies' mean size. The film is taken to be this form of the crystal, though it may grow in another, or be amorphous.", "method": "Plane-wave PAW DFT. rev-vdW-DF2 made the structures and vibrations, from starts that learned potentials proposed, and r²SCAN+rVV10, optB88-vdW and RPBE are single points on those structures. optB88-vdW is close kin to rev-vdW-DF2, so their agreement shows little, and RPBE has no dispersion, so it binds large fragments too weakly. A star marks what is adsorbed. Each fragment is alone in its cell on a clean face, where a film that grows is crowded and rough. Energies are electronic, with no zero-point energy unless they say so. The slab is Rh48Si48, with its lowest 48 atoms held, in a cell of 1.58 nm² by 22.5 Å, with a dipole correction. Its k-mesh is 2×2 shifted for structures and 2×2 shifted for energies, which are extrapolated from a Gaussian smearing of 0.2 eV. Each energy had a search for lower electronic states. rev-vdW-DF2's also tested for a magnet, and the other methods have spin only where it found one. Free molecules and solids were relaxed in rev-vdW-DF2 too, in cells and meshes of their own, and each method has one cutoff for them and the slab. Atoms count as bonded within 1.22 times the sum of their covalent radii plus 0.1 Å, and hollows of different stacking aren't told apart. Wavenumbers are with the slab held still, so by the reduced mass the stretch of a bond to one of its atoms is too low, by up to about half where that atom is much the lighter.", "search": "The learned potential PET-MAD relaxed 40 starts, which were made by bringing the free molecule down onto the face, and as that could put its centre on the slab, 24 more that were docked. It then tried 16 changes to the lowest. Another learned potential relaxed 48 more starts. DFT relaxed 4 of the proposed structures.", "known_errors": ["Against 9 binding energies of H, O and small molecules on Ru, Rh and Ir, derived from measurements, the mean absolute error was 0.33 eV (29% of the mean size) in rev-vdW-DF2, 0.49 (43%) in r²SCAN+rVV10, 0.33 (29%) in optB88-vdW and 0.29 (25%) in RPBE. In rev-vdW-DF2, all of them were too strong. RPBE's error is mostly that of NH₃ and two alkanes, which it binds too weakly or not at all. In rev-vdW-DF2, 7 differences between them of over 0.2 eV (0.61 on average) were 25% off, and 100% had the right sign. So rev-vdW-DF2 missed our pass mark (0.2 eV and 25%, with differences under 50% off and 85% right in sign). Trends between faces are barely tested. No measured case had a halogen, a precursor or a large ligand, or was on Mo or a compound.", "A random 75 early fragments were searched again, about three times as hard and from another seed. In rev-vdW-DF2 that found a state over 0.1 eV lower (3% of a mean formation energy) in 6 of them, by at most 0.8 eV. The larger ones among them had had about 50 to 65 starts on PET-MAD, where later ones have 112."], "first_starts_that_became_something_else_on_PET-MAD": {"2 O*": 19}, "adsorption_energy_eV": {"reaction": "O2(g) → O2*", "unpaired_electrons_in_the_gas": 2, "rev-vdW-DF2": -2.2, "r²SCAN+rVV10": -2.06, "optB88-vdW": -2.38, "RPBE": -1.65, "range": "0.73 eV, 35% of their mean size (0.32 eV without RPBE)", "signs": "agree"}, "formation_energy_eV": {"reaction": "2 H2O(g) → O2* + 2 H2(g)", "rev-vdW-DF2": 2.65, "r²SCAN+rVV10": 2.91, "optB88-vdW": 2.38, "RPBE": 3.07, "range": "0.69 eV, 25% of their mean size (0.53 eV without RPBE)", "signs": "agree"}, "desorption": {"about": "Whole, by detailed balance with an ideal gas, assuming that every collision sticks with no barrier, on 15 sites a nm². It may react sooner. The adsorbate's atoms vibrate harmonically on a rigid slab, with imaginary modes and those under 50 cm⁻¹ raised to that, which understates the entropy of what is loosely bound.", "°C": [200, 300, 400], "rev-vdW-DF2_zero_point_change_on_adsorbing_eV": 0.03, "free_energy_of_adsorption_at_10_Pa_eV": {"rev-vdW-DF2": [-1.02, -0.78, -0.54], "r²SCAN+rVV10": [-0.88, -0.64, -0.4], "optB88-vdW": [-1.2, -0.96, -0.72], "RPBE": [-0.46, -0.22, 0.02]}, "log10_rate_constant_per_s": {"rev-vdW-DF2": [-6.7, -2.7, 0.1], "r²SCAN+rVV10": [-5.2, -1.5, 1.1], "optB88-vdW": [-8.6, -4.3, -1.3], "RPBE": [-0.8, 2.2, 4.2], "range": [7.8, 6.5, 5.5], "range_without_RPBE": [3.4, 2.8, 2.4]}}, "in_rev-vdW-DF2": {"bonded": "O to 1 Si (×2)", "bonds_to_the_slab_Å": {"O1–Si(s)": [1.72], "O2–Si(s)": [1.72]}, "own_bonds_Å": {"O1–O2": 1.56}, "bader_charge_e": -1.63, "bader_charges_e": {"O1": -0.81, "O2": -0.81}, "work_function_eV": {"clean": 4.84, "with_it": 5.32}, "largest_move_of_a_slab_atom_Å": 0.45, "wavenumbers_cm-1": "113 131 281 408 508 576", "poses_and_their_eV_above_it_on_the_structures_mesh": [["O to 1 Si (×2)", 0.0], ["O to 1 Rh; O to 1 Si", 0.39], ["O to 1 Si (×2)", 0.48]], "structure_Å": "O1 0.00 0.00 1.83; O2 1.07 1.13 1.84; Si(s) -0.51 -0.54 0.28; Si(s) 1.54 1.71 0.29"}, "run_times": ["a search for a fragment's poses with the learned potential PET-MAD (98 atoms): 685 s on 16 vCPUs (AMD EPYC).", "relaxations with a learned potential, and not DFT (98 atoms): 6 s on one shared H100.", "rev-vdW-DF2 relaxation of a slab, 5 runs (96 to 98 atoms): 34 to 205 s each on 16 vCPUs (AMD EPYC).", "rev-vdW-DF2 single point on a slab, with a search for lower electronic states, 3 runs (96 to 98 atoms): 20 to 312 s each on 16 vCPUs (AMD EPYC).", "r²SCAN+rVV10 single point on a slab, with a search for lower electronic states, 2 runs (96 to 98 atoms): 98 to 108 s each on 16 vCPUs (AMD EPYC).", "optB88-vdW single point on a slab, with a search for lower electronic states, 2 runs (96 to 98 atoms): 32 to 34 s each on 16 vCPUs (AMD EPYC).", "RPBE single point on a slab, with a search for lower electronic states, 2 runs (96 to 98 atoms): 19 to 27 s each on 16 vCPUs (AMD EPYC).", "rev-vdW-DF2 force constants of an adsorbate by finite differences in the DFT code (98 atoms): 293 s on 16 vCPUs (AMD EPYC)."]}